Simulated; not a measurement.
{"formula": "ZnH2C4O4", "space_group": "C2/c", "property": "relaxed structure and formation energy", "method": {"name": "r²SCAN", "program": "dft", "known_error": "On oxides and halides in our tests, it missed measured formation enthalpies by 0.07 eV per atom and volumes by 1% on average. Its competing phases and elements may have used one too. Put on one zero, their energies agreed within 0.13 meV per atom in nine of ten, but about one magnetic run in fifty ended in another state."}, "notes": ["The hull is built from a list of measured and predicted phases of these elements, in the same method. Most of those were relaxed by a learned potential and then loosely by DFT, which in a few left the potential's cell as it was.", "An organic compound can lie far above the hull and still keep, since its bonds change only over high barriers.", "A label such as C1 counts that element's sites, in the structure's order.", "The formation energy is relative to hcp Zn, H₂ molecules, graphite and O₂ molecules.", "Our list of phases has no other structure of this formula, so none was compared.", "The gap in r²SCAN is typically 20 to 30% too narrow, by our tests."], "values": {"formation_energy_eV_per_atom": -0.811, "energy_above_hull_meV_per_atom": 189, "cohesive_energy_eV_per_atom": 5.17, "band_gap_eV": 3.48, "gap_is_direct": true, "least_direct_gap_eV": 3.48, "density_g_per_cm3": 2.49, "volume_Å3_per_atom": 10.9, "magnetic_order": "none", "dimensions_of_bonding": 3, "is_polar": false, "nearest_neighbours_Å": {"H–C": 1.08, "C–O": 1.26, "Zn–O": 1.94}, "neighbours": {"Zn": "4 O (2 at 1.94 and 2 at 1.95 Å) [ZnO₄ tetrahedron]", "H": "1 C at 1.08 Å", "C1": "1 H at 1.08 Å and 2 C at 1.33 and 1.48 Å (C–C–C 122°)", "C2": "2 O at 1.26 and 1.27 Å (123° apart) and 1 C at 1.48 Å", "O1": "1 C at 1.26 Å and 1 Zn at 1.95 Å (C–O–Zn 125°)", "O2": "1 C at 1.27 Å and 1 Zn at 1.94 Å (C–O–Zn 129°)"}, "lowest_mixture_of_other_formulas": [{"formula": "ZnCO3", "space_group": "R-3c", "share_of_atoms": 0.455, "formation_energy_eV_per_atom": -1.574, "structure_is_from": "the Materials Project"}, {"formula": "H2O", "space_group": "Cmc2_1", "share_of_atoms": 0.273, "formation_energy_eV_per_atom": -1.045, "structure_is_from": "the Materials Project"}, {"formula": "C", "share_of_atoms": 0.273}], "energy_above_that_mixture_meV_per_atom": 189}, "measured": ["Measured at 298 K: a = 8.241 Å, b = 5.213 Å, c = 11.441 Å and β = 103.91° (Friščić and Fábián, CrystEngComm, 2009; COD 7200848). The relaxed volume is 0.5% larger. In the measured cell, the relaxed fractional coordinates put every atom but H within 0.05 Å of its measured place, and every H within 0.18 Å. A measured place of H is often rough, above all where it was found with X-rays, which hardly see H and put it too near the atom that it is bonded to.", "Measured: volume 10.84 Å³/atom (298 K, diffraction)."], "structure": {"cell": {"a": 8.241, "b": 5.296, "c": 11.351, "beta": 104.6}, "sites": [["Zn", "4e", 0, 0.1531, 0.25], ["H", "8f", 0.0827, 0.3042, 0.031], ["C", "8f", 0.2007, 0.2109, 0.0348], ["C", "8f", 0.2486, 0.0019, 0.6216], ["O", "8f", 0.1193, 0.3775, 0.3791], ["O", "8f", 0.1569, 0.0577, 0.6922]], "relaxed_in": "r²SCAN", "before_relaxation": {"source": "a measured one from the Crystallography Open Database", "space_group": "C2/c", "cell": {"a": 8.241, "b": 5.213, "c": 11.441, "beta": 103.91}, "sites": [["Zn", "4e", 0, 0.1511, 0.25], ["H", "8f", 0.1044, 0.2982, 0.0357], ["C", "8f", 0.2057, 0.2121, 0.0362], ["C", "8f", 0.2487, 0.0032, 0.6233], ["O", "8f", 0.1187, 0.379, 0.377], ["O", "8f", 0.1558, 0.0595, 0.6914]]}}, "notes_on_the_results": {"notes": ["DFT reaches this structure both by itself and after a learned potential has taken the relaxation's first steps. No distortion of lower symmetry was looked for, except any that an order of spins or orbitals brings, so the crystal may be unstable against one.", "The relaxed crystal is itself among the listed phases, and the Materials Project or the COD lists a sample in its space group.", "No moments survive from a start with parallel spins.", "The band gap is direct, at the zone-boundary point k = (0.5, 0.5, 0). The conduction bands are as low at the zone-boundary point k = (0.5, 0.5, −0.5), to within 0.01 eV. Here k is in the reciprocal axes of the conventional cell."]}, "run_times": {"relaxation_and_ground_state": ["r²SCAN single point, 2 runs (22 atoms, 36 k-points, spin-polarised): 17 to 18 s each on 4 vCPUs (AMD EPYC).", "r²SCAN single point (22 atoms, 180 k-points): 10 s on 16 vCPUs (AMD EPYC).", "r²SCAN relaxation, 2 runs (22 atoms): 12 s (36 k-points, 11 steps) and 13 s (30 k-points, 7 steps) on 16 vCPUs (AMD EPYC).", "r²SCAN single point with band energies, 3 runs (22 atoms, 36 k-points): from 7 s (bands at 58 k-points) to 17 s (bands at 104 k-points) on 16 vCPUs (AMD EPYC), summing to 31 s.", "Together these used 20 vCPU-minutes."]}}